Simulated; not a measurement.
{"formula": "ZrCu3Zn", "space_group": "P2_1/m", "property": "plasma frequency and Fermi velocity", "method": {"name": "r²SCAN", "program": "The DFT code and BoltzTraP2 26.3.1", "known_error": "In our tests on 28 metals, its plasma frequencies missed the measured ones by 13% in the median and were mostly too high, most of all in the magnets Fe and FeSn, at 1.7 and 2.6 times the measured."}, "notes": ["BoltzTraP2 interpolated the bands from 1048 irreducible k-points. The sums over the Fermi surface are at 300 K, without spin–orbit coupling. The plasma frequency is Drude's, unscreened. All electrons are taken to have one mean free path λ, which isn't calculated. Correlations that make electrons heavier are left out."], "values": {"plasma_frequency_eV": 3.8, "rms_fermi_velocity_1e5_m_per_s": 4.21, "resistivity_times_mean_free_path_1e-16_ohm_m2": 15.5, "lowest_plasma_frequency_eV": 2.84, "highest_plasma_frequency_eV": 4.55, "resistivity_times_mean_free_path_along_best_axis_1e-16_ohm_m2": 11.3, "resistivity_times_mean_free_path_along_worst_axis_1e-16_ohm_m2": 25.6}, "structure": {"cell": {"a": 5.488, "b": 4.112, "c": 6.662, "beta": 109.23}, "sites": [["Zr", "2e", 0.1846, 0.25, 0.1968], ["Cu", "2e", 0.1592, 0.25, 0.7835], ["Cu", "2e", 0.4883, 0.25, 0.6186], ["Cu", "2e", 0.635, 0.25, 0.0233], ["Zn", "2e", 0.8092, 0.25, 0.435]], "relaxed_in": "r²SCAN", "starting_structure": "a calculated one from the Alexandria database"}, "ground_state": {"method": "r²SCAN", "program": "dft", "energy_above_hull_meV_per_atom": 46, "magnetic_order": "none"}, "notes_on_the_results": {"notes": ["The plasma frequency is 4.55 eV along b, 3.83 along [10−1] and 2.84 at 11° from [101], with a root mean square of 3.80. On their own k-mesh, these sums have 0.44 states per eV and atom at the Fermi level.", "The resistivity times λ is 11.3 × 10⁻¹⁶ Ω m² along b, 15.2 at 2° from [10−1] and 25.6 at 9° from [101], with a harmonic mean of 15.5."]}, "run_times": {"this_property": ["r²SCAN single point with band energies, 6 runs (10 atoms, 300 k-points): from 12 s (bands at 151 k-points) to 21 s (bands at 320 k-points) on 16 vCPUs (AMD EPYC), summing to 97 s.", "BoltzTraP2, band interpolation and Boltzmann transport, 3 runs (10 atoms, 6 bands): from 4 s (151 irreducible k-points) to 7 s (1,048 irreducible k-points) on 4 vCPUs (AMD EPYC), summing to 16 s.", "Together these used 27 vCPU-minutes."]}}